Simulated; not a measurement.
{"formula": "Na4Sr2SiP4", "space_group": "Cc", "property": "effective masses", "method": {"name": "r²SCAN without spin–orbit coupling or phonons, as the bare bands' conductivity masses, averaged over each edge's carriers at 300 K", "program": "The DFT code and BoltzTraP2 26.3.1", "known_error": "We have no test on bands as narrow as its holes', whose masses depend strongly on the functional, and whose real carriers often hop as small polarons, while in our tests the electrons' masses of 12 semiconductors were 8% off HSE06's."}, "notes": ["A carrier's mass is the harmonic mean over directions.", "The distance to the next band is the least at one k-point, among the states within 0.1 eV of the edge.", "Coordinates of k are in the reciprocal axes of the conventional cell.", "The remaining notes are on the crystal's structure and ground state.", "The gap in r²SCAN is typically 20 to 30% too narrow, by our tests."], "structure": {"cell": {"a": 9.253, "b": 16.032, "c": 7.284, "beta": 90.68}, "sites": [["Na", "4a", 0, 0.0712, 0], ["Na", "4a", 0.0854, 0.4231, 0.5352], ["Na", "4a", 0.0846, 0.2359, 0.699], ["Na", "4a", 0.301, 0.3542, 0.0236], ["Sr", "4a", 0.0038, 0.2608, 0.1962], ["Sr", "4a", 0.2892, 0.0264, 0.6943], ["Si", "4a", 0.2989, 0.1673, 0.3104], ["P", "4a", 0.0884, 0.0985, 0.4012], ["P", "4a", 0.2912, 0.3018, 0.4074], ["P", "4a", 0.2936, 0.1629, 0.9937], ["P", "4a", 0.5001, 0.0969, 0.4147]], "relaxed_in": "r²SCAN", "starting_structure": "a calculated one from the Materials Project"}, "values": {"electron_mass_mₑ": 0.34, "electron_masses_by_direction_mₑ": {"at 2° from the normal to the bc plane": 0.27, "along b": 0.29, "at 2° from c": 0.65}, "electron_density_of_states_mass_mₑ": 0.34, "effective_density_of_conduction_states_at_300_K_per_cm3": 5.1e+18, "conduction_bottom_at": "Γ", "distance_to_the_next_conduction_band_eV": 0.81, "hole_mass_mₑ": 3.4, "hole_masses_by_direction_mₑ": {"at 18° from [101]": 2.7, "at 4° from [10−1]": 3.0, "along b": 5.8}, "hole_density_of_states_mass_mₑ": 7.6, "effective_density_of_valence_states_at_300_K_per_cm3": 5.2e+20, "valence_top_at": "near k = (0.05, 0, 0.4)", "distance_to_the_next_valence_band_eV": 0.0}, "ground_state": {"method": "r²SCAN", "program": "dft", "energy_above_hull_meV_per_atom": 0, "magnetic_order": "none"}, "notes_on_the_results": {"notes": ["The valence band comes within 0.02 eV of its top at Γ too."]}, "run_times": {"this_property": ["r²SCAN single point with band energies, 6 runs (22 atoms, 24 k-points): from 9 s (bands at 33 k-points) to 2.9 min (bands at 320 k-points) on 16 vCPUs, summing to 7.1 min.", "r²SCAN single point with band energies (22 atoms, 24 k-points, bands at 1 k-point): 37 s on 4 vCPUs (Intel Xeon).", "BoltzTraP2, band interpolation and Boltzmann transport (22 atoms, 9 bands, 662 irreducible k-points): 17 s on 4 vCPUs (AMD EPYC).", "Together these used 2.0 vCPU-hours."]}}